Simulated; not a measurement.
{"formula": "BeO", "crystal": "BeO", "space_group": "P6_3mc", "property": "how much a point defect lowers the lattice thermal conductivity", "of": {"defect": "N between the atoms", "charge": -1, "unpaired_electrons": 0, "masses_amu": {"N": 14.0}, "1e20_per_cm3_as_percent_of_the_atoms": 0.069}, "series": ["Defects between the atoms in BeO, at a charge of −1, as scatterers of heat", "N between the atoms in BeO, at each charge, as a scatterer of heat", "N between the atoms in different crystals, at a charge of −1, as a scatterer of heat"], "method": {"programs": "VASP 6.6.1 for the forces, phono3py 4.13 for three-phonon scattering and the Boltzmann equation, FourPhonon 1.3 for four-phonon scattering, and our own scripts for the sum over the three lowest branches, isotope scattering (by Tamura's formula), relaxations, force constants and T-matrix", "steps": ["The defect's spin and starting structure were taken from a separate search of ours in VASP, among several structures.", "It was relaxed in r²SCAN in supercells of 72 and 192 sites, and from r²SCAN's structure in HSE06 and in PBEsol in 72, each at that method's own lattice constants, in a uniform background charge. Since one k-point can distort a defect in the small supercell, r²SCAN relaxed it there with 3 symmetric ones, and the force that one alone then leaves was taken out of the other two methods' relaxations. Its distances and stretching constants are given for the large supercell in r²SCAN, and for the small one in the other two.", "In each of those, force constants were calculated for the guest and its first neighbours, and for any far-moved or spin-bearing atoms and their neighbours, by moves of ±0.02 Å, with symmetry used for equivalent atoms. In r²SCAN's small supercell that was done for the nearest 19 atoms, out to about the second neighbours, and every method takes the outer ones' part from there. HSE06 and PBEsol take the change from the small supercell to the large one from r²SCAN. Further out, to about 7 Å, the change in the force constants comes from the defect's strain and the pure crystal's third-order constants.", "Each phonon's rate of scattering is the T-matrix's, which holds to all orders for one defect in an endless crystal (after Mingo and others, 2010). It's averaged over the defect's orientations, multiplied by the concentration, and added to the phonon's other rates. A rate that is given for a frequency is a weighted mean over the phonons within about 12% of it, each scaled to it as the fourth power (or within about 20% and as the square, for the pure crystal's). So near a sharp resonance it can be far from the rate at that very frequency. Mass and bonds interfere, so their separate parts don't add up to the whole. A resonance here is a frequency at which one scattering channel's phase shift rises through an odd multiple of π/2, where that channel scatters as strongly as it can. It may be sharp or very broad, and is counted only if the shift goes on by at least 0.1π before it falls back. The shifts are found with the crystal's spectrum smoothed over about 0.2% of its highest frequency, so a resonance that needs a sharper feature of that spectrum, such as a flat band's edge, isn't counted. In 200 tests on coarser grids of frequencies and wavevectors, 96% gave the same result within 3%. In the others the lowest resonance moved by up to 60%, or was found on only one grid.", "The pure crystal was relaxed in each method, at 0 K and with no thermal expansion. HSE06's was relaxed in r²SCAN with the hybrid's change in the forces and stress added, as found in a supercell of 72 atoms.", "Its harmonic force constants come from moving each atom by ±0.02 Å, in r²SCAN in a supercell of 192 atoms. HSE06's and PBEsol's are those, plus the method's own difference from r²SCAN in 72 atoms. Each supercell has one k-point, away from Γ, and a cutoff of 420 eV. The dipoles' long-range part has VASP's Born charges in PBEsol, and the electronic permittivity in r²SCAN from our DFT code. It's multiplied by 0.97 in HSE06 and 0.87 in PBEsol, as fitted to their distant force constants.", "Its third- and fourth-order constants were fitted to the forces in small, randomly shaken supercells, in r²SCAN and in PBEsol. HSE06 has no fit of its own. It takes r²SCAN's, with the third order multiplied by 1.06, the ratio of the two methods' cubic forces in one shaken supercell.", "The conductivity is the lattice's alone, with three-phonon, four-phonon and natural isotope scattering, and is a mean over directions unless one is named. Relaxation times were summed over a mesh of 10,625 wavevectors, except in the three lowest branches, which our own script summed over 6,000 distinct ones that crowd towards Γ. There the three- and four-phonon rates are interpolated, with the three-phonon ones near Γ calculated on meshes two and four times as fine. For longer waves than were calculated, both are taken to fall as the square of the frequency. What the full solution of the Boltzmann equation adds to the relaxation times' result was taken from a mesh of 2,025 wavevectors, and the tunnelling between branches was added."], "known_error": "This method missed our pass mark against measurements at 300 K. For 11 impurities that give few free carriers, r²SCAN's added thermal resistivity is typically off by a factor of 1.6, either way, where the mark was 1.5. The worst three are off by 2.5 to 3, and the conductivity itself typically by 22%. Of 21 pairs of their samples that differ clearly, 15 are in the right order. A twelfth impurity gave no result. No oxide or interstitial is in that check. It's much worse for dopants that give free carriers. For five in Si, 3C-SiC and GaN, the measured added resistivity is typically four times r²SCAN's, and can be far more, probably because the carriers' own scattering is left out. So these values aren't those of a crystal with that many free carriers. The change in the force constants is cut off beyond the nearest atoms, in every method alike. Against r²SCAN's own forces for a frozen sound wave, on ten dopants, that put the bonds' part of the scattering off by about 10% in the middle of the acoustic band, and by a typical factor of 1.5 (2.7 at worst) at the lowest frequencies tested, either way. Against published calculations of 12 defects, r²SCAN's added resistivity is within 40% for nine. For three shallow dopants it's about two to four times smaller than theirs, which we haven't explained."}, "results": {"r²SCAN": {"mean_conductivity_at_300_K_without_free_carriers_W_per_m_K": {"pure": 348, "1e17 per cm³": 347, "1e18 per cm³": 342, "1e19 per cm³": 297, "1e20 per cm³": 149, "1e21 per cm³": 42.5}, "defects_per_cm3_that_lower_it_by": {"a tenth": 6.4e+18, "half": 7.1e+19}, "with_1e20_defects_per_cm3": {"fall_at_300_K_percent": 57, "added_thermal_resistivity_at_300_K_m_K_per_kW": 3.8, "conductivity_at_300_K_with_part_of_the_scattering_W_per_m_K": {"the change of the bonds alone, as if the guest had no mass": 153}, "other_conductivities_W_per_m_K": {"across c, at 300 K": {"pure": 346, "with_defects": 150}, "along c, at 300 K": {"pure": 353, "with_defects": 148}, "at 200 K": {"pure": 692, "with_defects": 200}, "at 400 K": {"pure": 228, "with_defects": 123}, "at 600 K": {"pure": 131, "with_defects": 89.0}, "with boundaries that limit free paths to 20 nm, at 300 K": {"pure": 55.0, "with_defects": 40.6}, "with boundaries that limit free paths to 100 nm, at 300 K": {"pure": 155, "with_defects": 80.6}, "with boundaries that limit free paths to 1000 nm, at 300 K": {"pure": 291, "with_defects": 122}}, "below_which_half_of_the_heat_is_carried_by_relaxation_times_at_300_K": {"frequency_THz": {"pure": 11}, "free_path_nm": {"pure": 87}}, "mean_scattering_rates_of_phonons_at_300_K_per_ns": {"3 THz": {"by_the_defects": 2.9, "by_their_bonds_alone": 2.6, "in_the_pure_crystal": 11}, "4 THz": {"by_the_defects": 12, "by_their_bonds_alone": 9.7, "in_the_pure_crystal": 22}, "6 THz": {"by_the_defects": 230, "by_their_bonds_alone": 160, "in_the_pure_crystal": 56}, "8 THz": {"by_the_defects": 160, "by_their_bonds_alone": 160, "in_the_pure_crystal": 85}, "12 THz": {"by_the_defects": 130, "by_their_bonds_alone": 130, "in_the_pure_crystal": 73}, "16 THz": {"by_the_defects": 120, "by_their_bonds_alone": 140, "in_the_pure_crystal": 89}}}, "lowest_resonance": {"frequency_THz": 6.1}, "the_guest's_neighbours": [{"to": "1 O", "distance_Å": 1.41, "stretching_constant_eV_per_Å2": 34.1}, {"to": "2 Be", "distance_Å": 1.56, "stretching_constant_eV_per_Å2": 16.5}, {"to": "1 Be", "distance_Å": 1.67, "stretching_constant_eV_per_Å2": 8.0}, {"to": "1 Be", "distance_Å": 2.18, "stretching_constant_eV_per_Å2": 0.4}], "principal_stiffnesses_against_moving_that_atom_alone_eV_per_Å2": {"N": [18.8, 36.3, 49.1]}}, "HSE06": {"mean_conductivity_at_300_K_without_free_carriers_W_per_m_K": {"pure": 377, "1e17 per cm³": 377, "1e18 per cm³": 370, "1e19 per cm³": 320, "1e20 per cm³": 159, "1e21 per cm³": 45.7}, "defects_per_cm3_that_lower_it_by": {"a tenth": 6.1e+18, "half": 6.8e+19}, "with_1e20_defects_per_cm3": {"fall_at_300_K_percent": 58, "added_thermal_resistivity_at_300_K_m_K_per_kW": 3.6, "conductivity_at_300_K_with_part_of_the_scattering_W_per_m_K": {"the change of the bonds alone, as if the guest had no mass": 163}, "other_conductivities_W_per_m_K": {"across c, at 300 K": {"pure": 374, "with_defects": 159}, "along c, at 300 K": {"pure": 385, "with_defects": 158}, "at 200 K": {"pure": 749, "with_defects": 213}, "at 400 K": {"pure": 249, "with_defects": 132}, "at 600 K": {"pure": 146, "with_defects": 97.0}, "with boundaries that limit free paths to 20 nm, at 300 K": {"pure": 56.8, "with_defects": 42.0}, "with boundaries that limit free paths to 100 nm, at 300 K": {"pure": 162, "with_defects": 84.4}, "with boundaries that limit free paths to 1000 nm, at 300 K": {"pure": 312, "with_defects": 128}}, "below_which_half_of_the_heat_is_carried_by_relaxation_times_at_300_K": {"frequency_THz": {"pure": 11}, "free_path_nm": {"pure": 92}}, "mean_scattering_rates_of_phonons_at_300_K_per_ns": {"3 THz": {"by_the_defects": 2.9, "by_their_bonds_alone": 2.6, "in_the_pure_crystal": 12}, "4 THz": {"by_the_defects": 12, "by_their_bonds_alone": 9.7, "in_the_pure_crystal": 22}, "6 THz": {"by_the_defects": 220, "by_their_bonds_alone": 160, "in_the_pure_crystal": 51}, "8 THz": {"by_the_defects": 160, "by_their_bonds_alone": 160, "in_the_pure_crystal": 75}, "12 THz": {"by_the_defects": 130, "by_their_bonds_alone": 120, "in_the_pure_crystal": 73}, "16 THz": {"by_the_defects": 120, "by_their_bonds_alone": 130, "in_the_pure_crystal": 85}}}, "lowest_resonance": {"frequency_THz": 6.1}, "the_guest's_neighbours": [{"to": "1 O", "distance_Å": 1.39, "stretching_constant_eV_per_Å2": 39.0}, {"to": "2 Be", "distance_Å": 1.57, "stretching_constant_eV_per_Å2": 16.5}, {"to": "1 Be", "distance_Å": 1.66, "stretching_constant_eV_per_Å2": 8.6}, {"to": "1 Be", "stretching_constant_eV_per_Å2": -0.3}], "principal_stiffnesses_against_moving_that_atom_alone_eV_per_Å2": {"N": [19.3, 36.6, 53.7]}}, "PBEsol": {"mean_conductivity_at_300_K_without_free_carriers_W_per_m_K": {"pure": 366, "1e17 per cm³": 366, "1e18 per cm³": 360, "1e19 per cm³": 313, "1e20 per cm³": 159, "1e21 per cm³": 47.3}, "defects_per_cm3_that_lower_it_by": {"a tenth": 6.3e+18, "half": 7.2e+19}, "with_1e20_defects_per_cm3": {"fall_at_300_K_percent": 57, "added_thermal_resistivity_at_300_K_m_K_per_kW": 3.5, "conductivity_at_300_K_with_part_of_the_scattering_W_per_m_K": {"the change of the bonds alone, as if the guest had no mass": 164}, "other_conductivities_W_per_m_K": {"across c, at 300 K": {"pure": 362, "with_defects": 160}, "along c, at 300 K": {"pure": 376, "with_defects": 159}, "at 200 K": {"pure": 738, "with_defects": 217}, "at 400 K": {"pure": 241, "with_defects": 131}, "at 600 K": {"pure": 140, "with_defects": 94.7}, "with boundaries that limit free paths to 20 nm, at 300 K": {"pure": 55.7, "with_defects": 41.6}, "with boundaries that limit free paths to 100 nm, at 300 K": {"pure": 158, "with_defects": 83.4}, "with boundaries that limit free paths to 1000 nm, at 300 K": {"pure": 301, "with_defects": 126}}, "below_which_half_of_the_heat_is_carried_by_relaxation_times_at_300_K": {"frequency_THz": {"pure": 10}, "free_path_nm": {"pure": 91}}, "mean_scattering_rates_of_phonons_at_300_K_per_ns": {"3 THz": {"by_the_defects": 3.1, "by_their_bonds_alone": 2.7, "in_the_pure_crystal": 12}, "4 THz": {"by_the_defects": 13, "by_their_bonds_alone": 11, "in_the_pure_crystal": 22}, "6 THz": {"by_the_defects": 260, "by_their_bonds_alone": 190, "in_the_pure_crystal": 49}, "8 THz": {"by_the_defects": 150, "by_their_bonds_alone": 130, "in_the_pure_crystal": 70}, "12 THz": {"by_the_defects": 130, "by_their_bonds_alone": 120, "in_the_pure_crystal": 74}, "16 THz": {"by_the_defects": 110, "by_their_bonds_alone": 130, "in_the_pure_crystal": 94}}}, "lowest_resonance": {"frequency_THz": 5.8}, "the_guest's_neighbours": [{"to": "1 O", "distance_Å": 1.41, "stretching_constant_eV_per_Å2": 33.5}, {"to": "2 Be", "distance_Å": 1.58, "stretching_constant_eV_per_Å2": 15.5}, {"to": "1 Be", "distance_Å": 1.69, "stretching_constant_eV_per_Å2": 7.3}, {"to": "1 Be", "stretching_constant_eV_per_Å2": -0.2}], "principal_stiffnesses_against_moving_that_atom_alone_eV_per_Å2": {"N": [17.5, 33.7, 46.9]}}}, "structure": {"host": {"cell_in_Å": {"r²SCAN": {"a": 2.693, "c": 4.374}, "HSE06": {"a": 2.684, "c": 4.36}, "PBEsol": {"a": 2.694, "c": 4.376}}, "sites_in_r²SCAN": [["Be", "2b", 0.3333, 0.6667, 0.0001], ["O", "2b", 0.3333, 0.6667, 0.3779]], "starting_structure": "a measured one from the Crystallography Open Database"}, "the_guest's_place_in_r²SCAN_as_fractions_of_the_cell": [0.247, 0.494, 0.495], "nearby_atoms_in_r²SCAN_in_Å_from_the_guest_with_x_along_a_and_y_in_the_plane_of_a_and_b": [["N", 0.0, 0.0, 0.0], ["O", 0.0, 0.98, -1.01], ["Be", 1.46, -0.54, 0.12], ["Be", -1.46, -0.54, 0.12], ["Be", 0.0, 0.37, 1.63], ["Be", 0.0, 2.18, -0.06], ["O", 1.46, -0.46, 1.78], ["O", -1.46, -0.46, 1.78], ["Be", 0.0, 0.5, -2.43], ["O", 1.41, -2.04, -0.52], ["O", -1.41, -2.04, -0.52], ["O", 0.0, 2.02, 1.62], ["Be", 0.0, -2.71, 0.02], ["O", 2.69, 0.38, -0.5], ["O", -2.69, 0.38, -0.5]]}, "notes": {"on all the methods": ["These values are for this defect alone, spread at random, with no clusters or precipitates. The higher concentrations may be far more than the crystal can dissolve.", "A charged defect comes with free carriers or with other defects that balance its charge, and their own scattering is left out, as is any heat that carriers conduct. For a shallow dopant, the free carriers can scatter more than the dopant does.", "The charge's pull on the ions is included only within the supercell. In 16 tests in r²SCAN, carrying it on to 11 Å by Coulomb's law typically raised the added resistivity by about 10% (from −4 to +21%), so it's probably a little low here, unless other charges screen that pull. The rates at the lowest frequencies typically rose by half, and at most nearly threefold, while some others fell. In 56 more tests it moved the lowest resonance by over 10% in about a tenth, and at most by a factor of two.", "Spin–orbit coupling is left out.", "In r²SCAN, the added resistivity at 1e20 per cm³ changes by 1.1% without the finest mesh of wavevectors, by relaxation times, and by 0.6% if the second neighbours' own force constants come from the strain alone.", "The pure crystal's own force constants and scattering rates were calculated once beforehand, in 112 core-hours, which the runs below leave out.", "VASP prints its BRMIX warning once in a charged cell's first, rough run, since that starts from neutral atoms' density. That one is harmless."]}, "run_times": ["r²SCAN relaxation in VASP (73 atoms): 423 s on 32 vCPUs (AMD EPYC).", "r²SCAN relaxation in VASP, 2 runs (73 to 193 atoms): 62 to 1,130 s each on 16 vCPUs (AMD EPYC, Intel Xeon).", "r²SCAN force constants in VASP, 6 runs (73 to 193 atoms): 1,508 to 2,027 s each on 16 vCPUs (AMD EPYC, Intel Xeon).", "the change in the force constants, and the supercell's stability, 4 runs: 1 to 2 s each on 4 vCPUs (AMD EPYC, Intel Xeon).", "the T-matrix, and the Boltzmann equation in phono3py, 3 runs: 189 to 315 s each on 16 vCPUs (AMD EPYC, Intel Xeon).", "the scattering's phase shifts, for any resonances, 3 runs: 63 to 106 s each on 16 vCPUs (AMD EPYC, Intel Xeon).", "HSE06 relaxation in VASP (73 atoms): 151 s on 16 vCPUs (Intel Xeon).", "HSE06 force constants in VASP, 2 runs (73 atoms): 949 to 2,834 s each on 16 vCPUs (AMD EPYC, Intel Xeon).", "PBEsol relaxation in VASP (73 atoms): 75 s on 16 vCPUs (AMD EPYC).", "PBEsol force constants in VASP (73 atoms): 725 s on 16 vCPUs (AMD EPYC)."]}